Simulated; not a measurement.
{"formula": "NiSnBi", "space_group": "R-3m", "property": "one free layer's structure and bands, and the energy to peel it off the crystal", "method": {"name": "r²SCAN+rVV10", "program": "dft", "known_error": "In our tests its exfoliation energies lay within the wide scatter of measurements for three crystals and 35% under the one measurement for a fourth, and of gapless layers only graphene has been compared, whose work function it put 0.3 eV too low."}, "notes": ["The layer's values leave out spin–orbit coupling.", "The layer was relaxed with about 14 Å of vacuum between its images, keeping its symmetry, and wasn't tested for distortions or unstable vibrations. Its cell is converged to about 0.3% by its stress, with any steps made between relaxations in fixed cells.", "The space group and the ground state are the bulk crystal's, as are the sizes of the errors in the later notes, though their warnings about the method hold for the layer too."], "caution": "Some of these results are doubtful; see the notes after them.", "structure": {"free_layer": {"layer_group_in_its_standard_setting": "p-3m1", "cell": {"a": 4.191, "b": 4.191, "gamma": 120.0}, "columns": ["element", "x", "y", "height_Å"], "atoms": [["Ni", 0.3333, 0.6667, -1.716], ["Ni", 0.6667, 0.3333, 1.716], ["Sn", 0.6667, 0.3333, -0.959], ["Sn", 0.3333, 0.6667, 0.959], ["Bi", 0.0, 0.0, -3.028], ["Bi", 0.0, 0.0, 3.028]], "relaxed_in": "r²SCAN+rVV10"}, "bulk_crystal": {"cell": {"a": 4.229, "c": 26.486}, "sites": [["Ni", "6c", 0, 0, 0.2314], ["Sn", "6c", 0, 0, 0.1307], ["Bi", "6c", 0, 0, 0.3862]], "relaxed_in": "r²SCAN+rVV10", "starting_structure": "a calculated one from the Alexandria database"}}, "values": {"exfoliation_energy_meV_per_Å2": 38.7, "exfoliation_energy_meV_per_atom": 100, "exfoliation_energy_from_a_better_stacking_meV_per_Å2": 41.4, "layer_band_gap_eV": 0.0, "layer_states_at_fermi_level_per_eV_per_atom": 0.36, "layer_work_function_eV": 4.0, "layer_magnetic_order": "none", "layer_thickness_between_outermost_nuclei_Å": 6.06, "layer_strain_when_freed_percent": -0.9, "layer_spacing_in_the_crystal_Å": 8.83, "shortest_contact_between_layers_Å": 3.72}, "ground_state": {"method": "r²SCAN+rVV10", "program": "dft", "energy_above_hull_meV_per_atom": 101, "magnetic_order": "none"}, "notes_on_the_results": {"notes": ["By an estimate from runs of rigid layers, the crystal would gain 2.8 meV/Å² by sliding its layers to another stacking.", "The shortest contact between the crystal's layers is Bi–Bi, which may be partly a chemical bond, unlike those in the van der Waals crystals of our tests."]}, "run_times": {"this_property": ["r²SCAN+rVV10 single point, 5 runs (6 atoms, 1,352 k-points): 12 to 23 s each on 16 vCPUs (AMD EPYC), summing to 88 s.", "r²SCAN+rVV10 single point, 4 runs (6 atoms, 169 k-points, cell with vacuum): from 6 s to 13 s (spin-polarised) on 4 vCPUs (AMD EPYC), summing to 38 s.", "r²SCAN+rVV10 relaxation in a fixed cell, 3 runs (6 atoms, 169 k-points, cell with vacuum, 5 steps): 8 to 11 s each on 16 vCPUs (AMD EPYC), summing to 27 s.", "r²SCAN+rVV10 single point with band energies (6 atoms, 169 k-points, bands at 102 k-points, cell with vacuum): 9 s on 16 vCPUs (AMD EPYC).", "Together these used 36 vCPU-minutes."]}}